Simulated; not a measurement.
{"formula": "CrN", "space_group": "Fm-3m", "property": "band gap", "method": {"name": "HSE06, without phonons or spin–orbit coupling", "program": "dft", "known_error": "In our tests on 44 magnetic insulators of 3d metals, HSE06 missed the measured gap, mostly an edge of absorption, by 0.7 eV on average, and was usually too wide."}, "notes": ["Whether the gap is direct is judged in the zone of the magnetic cell, which is 4 times as large as the crystal's primitive cell and folds its bands.", "HSE06 can open a false gap in a magnetic chalcogenide, pnictide or intermetallic compound of V, Cr, Fe, Co or Ni that is really a metal, or make a real gap far too wide: in one of our tests three times the measured one.", "The remaining notes are on the crystal's structure and ground state.", "r²SCAN can choose the wrong magnetic order, or give one to a crystal that really has none."], "caution": "The crystal's structure or ground state is in some doubt; see the notes after the results.", "structure": {"cell": {"a": 4.142}, "sites": [["Cr", "4a", 0, 0, 0], ["N", "4b", 0.5, 0.5, 0.5]], "relaxed_in": "r²SCAN", "starting_structure": "a measured one from the Crystallography Open Database"}, "values": {"band_gap_eV": 1.47, "gap_type": "indirect", "least_direct_gap_eV": 1.87}, "ground_state": {"method": "r²SCAN", "program": "dft", "energy_above_hull_meV_per_atom": 0, "band_gap_eV": 0.28, "magnetic_order": "antiferromagnetic"}, "notes_on_the_results": {"notes": ["The remaining notes are on the crystal's structure and ground state.", "In its magnetic order, a distortion strains the crystal by up to 1.7% and shifts atoms by up to 0.08 Å, which is averaged out in the structure that is given.", "Calculated moments can open a gap as narrow as this crystal's in one that is really a metal, as r²SCAN's do in TaSe₂, though a real gap may also be wider."]}, "run_times": {"this_property": ["HSE06 single point with band energies (8 atoms, 108 k-points, bands at 8 k-points, spin-polarised): 84 s on 16 vCPUs (Intel Xeon)."]}}